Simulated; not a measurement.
{"formula": "Sc2Nb2C3", "space_group": "C2/m", "property": "optical response and colour of a metal", "method": {"name": "r²SCAN", "program": "dft", "known_error": "In our tests on 21 metals, its reflectance near 633 nm missed the measured one by 4 percentage points in the median, but by 19 to 28 in copper, TiN and AuAl₂, and in an earlier test by 38 in VN."}, "notes": ["The spectrum is that of independent particles, without local fields or spin–orbit coupling. The free electrons' damping isn't calculated, but taken as 0.1 eV. The transitions between bands are smeared by 0.1 eV, and their lifetimes, which would smooth peaks and dips, are left out.", "A reflectance is a flat surface's at normal incidence, and the colour is that of its mirror reflection in daylight. They and ε are means over polarisations. The film is free-standing and has that mean ε, and the sunlight is AM1.5G. The sphere is far smaller than the wavelength, and a value for a range is a mean over photon energy. The dip is the lowest clear local minimum from 390 to 750 nm, and its place is only rough.", "The lowest plasmon is taken as the first energy at which ε₁ rises through zero with an ε₂ under 2, or under 5 if that zero is sharp. The strongest peak of energy loss can lie far higher. Over 8 eV ε₁ often grazes zero, so the plasmon can be many eV wide, and another zero could have counted. Its energy hasn't been tested against measurement."], "structure": {"cell": {"a": 10.616, "b": 3.184, "c": 5.644, "beta": 98.63}, "sites": [["Sc", "4i", 0.1318, 0, 0.3789], ["Nb", "4i", 0.3717, 0, 0.0952], ["C", "2a", 0, 0, 0], ["C", "4i", 0.2494, 0, 0.7602]], "relaxed_in": "r²SCAN", "starting_structure": "a guess, made by putting other elements into another crystal's structure, and relaxing or resizing it with learned potentials"}, "values": {"unscreened_plasma_energy_of_free_electrons_eV": 3.68, "least_unscreened_plasma_energy_over_polarisations_eV": 2.73, "polarisation_of_plasmon_and_onset": "in the direction in which the crystal conducts best", "lowest_plasmon_eV": 17.04, "interband_onset_eV": null, "reflectance_percent": {"450 nm": 40, "550 nm": 37, "633 nm": 39, "650 nm": 40}, "permittivity_at_633_nm": {"ε1": 3.3, "ε2": 11}, "dip_in_reflectance": {"wavelength_nm": 520, "reflectance_percent": 37}, "interband_ε2": {"0.5 eV": 42, "0.75 eV": 29, "1 eV": 21, "1.25 eV": 15, "1.5 eV": 15, "2 eV": 11, "3 eV": 11, "5 eV": 9.0}, "colour_CIELAB": {"L*": 68, "a*": 2, "b*": -2, "C*": 3}, "sunlight_absorbed_by_an_opaque_piece_percent": 52, "daylight_through_a_10_nm_film_percent": 38, "width_of_hyperbolic_range_eV": 0.0, "absorption_of_a_small_sphere_in_water_um2_per_um3": {"400 to 700 nm": 15, "700 to 1350 nm": 8.5}, "mean_interband_ε2_from_800_to_2500_nm": 23}, "ground_state": {"method": "r²SCAN", "program": "dft", "energy_above_hull_meV_per_atom": 3, "magnetic_order": "none"}, "notes_on_the_results": {"notes": ["The free electrons' plasma energy is 3.68 eV (4.3 along b, 3.8 at 23° from a and 2.7 at 14° from c). The plasmon is given for light polarised in the direction in which the crystal conducts best. That polarisation's ε₁ first rises through zero at 1.57 eV, but with an ε₂ of 10 that is too damped to count as a plasmon. The lowest zero that is sharp, or has little loss, is the plasmon at 17.04 eV.", "For light polarised in the direction in which the crystal conducts best, the ε₂ of the transitions between bands is already over 1 at 0.3 eV, the lowest energy that is looked at, so no onset is given. A clear window, in which it stays under 1 just above the plasmon, is looked for only where the plasmon lies under 5 eV.", "At 633 nm, by axis, ε is 1.8 + 7.9i along b, 3.3 + 15i at 13° from a and 4.9 + 9.6i at 22° from c. Depending on the polarisation, the reflectance runs from 34 to 46%, a contrast of 11 points by the unrounded values.", "The absorption of a small sphere of it in water has no strong, clear peak between 0.5 and 5 eV, but rises to 44 μm² per μm³ by 5 eV. The sphere's plasmon needs ε₁ near −3.5 and a small ε₂.", "From 0.48 eV to 1.61 eV, ε₁ is negative for one polarisation and positive for another, and that is the widest of several such stretches. But to count as hyperbolic it has to be larger in size than ε₂ in both, and no such range is 0.05 eV wide. Within that stretch it comes nearest at 1.24 eV, where ε is −8.3 + 12i along b and 10 + 20i at 39° from c."]}, "run_times": {"this_property": ["r²SCAN single point with independent-particle optics (7 atoms, 648 k-points, 324-point k-mesh for the optics, 81 bands, k·p interpolation between the k-points): 50 s on 4 vCPUs (AMD EPYC)."]}}